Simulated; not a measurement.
{"formula": "CaTiTeO6", "space_group": "P312", "property": "point defect", "of": {"defect": "Te vacancy"}, "method": {"name": "HSE06 supercell at one k-point, with the atoms held where r²SCAN left them after a search in PBEsol, and corrected for its size", "program": "VASP 6.6.1, with our DFT code for the band gap and the permittivities, and pydefect 0.10.1 for the correction"}, "notes": ["Charges from +4 to −6 were calculated, in a supercell of 72 atoms whose images lie 10.0 Å apart. There, at one mean-value k-point, away from Γ, VASP relaxed 77 defect structures with PBEsol, and then, with r²SCAN, the best at each charge that the defect held. A relaxation stops, often at its first step in the second functional, once it is predicted to gain under 4 meV more in the first or 8 meV in the second, and that gain is counted. One that runs out of steps may have up to 50 meV left. The size correction (after Kumagai and Oba) uses a static permittivity of 9.3 to 15.8 by axis.", "The remaining notes are on the crystal's structure and ground state.", "In a wide-gap oxide of Ti, V, Nb, Ta, Mo or W, the gap in r²SCAN is typically 0 to 15% below the measured edge of absorption, by our tests."], "caution": "Some of these results are doubtful; see the notes after them.", "structure": {"cell": {"a": 5.16, "c": 5.007}, "sites": [["Ca", "1a", 0, 0, 0], ["Ti", "1d", "1/3", "2/3", 0.5], ["Te", "1f", "2/3", "1/3", 0.5], ["O", "6l", 0.3758, 0.0061, 0.7131]], "relaxed_in": "r²SCAN", "starting_structure": "a calculated one, made by putting other elements into a structure from the Materials Project or the Crystallography Open Database and relaxing it with the learned potential PET-OMat"}, "values": {"stable_charges": null, "transition_levels": null}, "ground_state": {"method": "r²SCAN", "program": "our DFT code", "energy_above_hull_meV_per_atom": 0, "magnetic_order": "none"}, "notes_on_the_results": {"notes": ["VASP then ran HSE06 on ten of the defect's structures and on the perfect cell, with the atoms held. Those are the states that were stable in r²SCAN or might become so, and the hybrid hasn't tested any other charge. The valence-band top is the perfect cell's highest level, moved by r²SCAN's step from its k-point to the true top, and the gap of 4.3 eV is HSE06's by our DFT code. These values leave out spin–orbit coupling, which hardly changes the ground state's gap.", "Its levels in HSE06 aren't settled, since not every run finished soundly.", "Counting from the valence-band top, the study from r²SCAN's energies, in the same gap, has (+3/−1) at 1.71 eV; (−1/−2) at 3.01 eV; (−2/−3) at 3.64 eV; (−3/−4) at 3.67 eV. Not all of that study's levels are settled.", "These further numbers aren't settled. By HSE06's own states, at +4, +3, +2, +1, 0, −1, −2, −3 and −4, (+3/−1) lies 1.79 eV above the valence-band top, (−1/−2) lies 1.26 eV below the conduction-band bottom, the metastable (−3/−4) lies 1.25 eV below the conduction-band bottom and (−2/−4) lies 0.71 eV below the conduction-band bottom."], "on_the_method": {"known_error": "This sort of defect wasn't checked systematically, but donors' levels deeper than 0.1 eV were 0.3 eV from measured ones on average, and anion vacancies' 0.5 eV."}}, "run_times": {"this_property": ["Our DFT code, r²SCAN single point (9 atoms, 96 k-points): 6 s on 4 vCPUs (AMD EPYC).", "Our DFT code, HSE06 single point with band energies (9 atoms, 4×4×4 k-mesh, bands at 2 k-points): 20 s on 16 vCPUs (AMD EPYC).", "Our DFT code, r²SCAN single point with band energies (9 atoms, 6×6×6 k-mesh, bands at 4 k-points): 8 s on 4 vCPUs (AMD EPYC).", "Our DFT code, r²SCAN DFPT Γ-point phonons, permittivity and Born charges with their ground state (9 atoms, 96 k-points, further k-points of its own for the field's response): 18 s on 16 vCPUs (AMD EPYC).", "pydefect, finite-size charge corrections, 96 runs: 2 to 4 s each on 4 vCPUs, summing to 3.6 min.", "Its runs, timed or not, include those on the perfect crystal, and the semilocal search for the defect's structures."]}}